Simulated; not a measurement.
{"formula": "SnS", "space_group": "Pnma", "property": "the elastic constants, and the bulk, shear and Young's moduli, in a hybrid", "method": {"name": "small strains in a hybrid, starting from the crystal as relaxed in r²SCANh", "program": "dft", "run_in": "r²SCANh", "as_run": ["The DFT code strained the relaxed crystal in r²SCANh. Its stresses are corrected for a coarse k-mesh by runs of r²SCAN."], "by_quantity": ["bulk modulus: r²SCANh, Hill's mean"], "in_general": "The crystal is strained slightly along each independent direction, in the hybrid that relaxed it and its own magnetic order. Each cell's atoms are relaxed on a coarse k-mesh, and r²SCAN's change of stress on a fine one corrects for that, except in a magnetic or correlated insulator, or where a strain nearly closes r²SCAN's gap. The moduli are Hill's means at 0 K. The DFT code relaxes the crystal and each strained cell's atoms, and gives the stresses. Our own scripts combine them and fit the constants."}, "notes": ["The DFT code strained the relaxed crystal in r²SCANh. Its stresses are corrected for a coarse k-mesh by runs of r²SCAN."], "caution": "Some of these results are doubtful; see the notes after them.", "structure": {"cell": {"a": 11.385, "b": 3.954, "c": 4.536}, "sites": [["Sn", "4c", 0.1222, 0.25, 0.1326], ["S", "4c", 0.3474, 0.25, 0.0094]], "relaxed_in": "r²SCANh", "starting_structure": "a measured one from the Crystallography Open Database"}, "values": {"bulk_modulus_in_GPa": 25, "shear_modulus_in_GPa": 18, "Young's_modulus_in_GPa": 44}, "notes_on_the_results": {"notes": ["Elastic constants in GPa (atoms relaxed under strains of about 1%, x along a and y in the plane of a and b): C₁₁ = 35.5, C₁₂ = 11.3, C₁₃ = 11.6, C₂₂ = 78.0, C₂₃ = 31.2, C₃₃ = 30.6, C₄₄ = 32.8, C₅₅ = 19.9, C₆₆ = 22.5.", "A polycrystal, by Hill's mean: bulk modulus 25.1 GPa, shear modulus 18.3 GPa, Young's modulus 44.1 GPa, Poisson's ratio 0.21. The crystal is so anisotropic that the mean is only a rough guide, since Reuss's and Voigt's bounds put the shear modulus between 15.5 and 21.0 GPa.", "Held at the hybrid's lattice and not its own, and with its atoms relaxed, r²SCAN gives a bulk modulus of 25.1 GPa and a shear modulus of 17.9 GPa."]}, "run_times": {"this_calculation": ["r²SCAN relaxation in a fixed cell for the elastic constants (8 atoms, 100 k-points, 5 steps): 44 s on 4 vCPUs (Intel Xeon).", "r²SCAN relaxation in a fixed cell for the elastic constants, 6 runs (8 atoms, 100 k-points): from 19 s (5 steps) to 44 s (6 steps) on 16 vCPUs, summing to 2.6 min.", "r²SCANh relaxation in a fixed cell for the elastic constants, 6 runs (8 atoms, 24 k-points): from 70 s (3 steps) to 2.2 min (5 steps) on 16 vCPUs (AMD EPYC), summing to 10 min.", "r²SCAN single point for the elastic constants, 12 runs (8 atoms): from 8 s (24 k-points) to 14 s (100 k-points) on 4 vCPUs (Intel Xeon), summing to 2.0 min.", "Together these used 3.6 vCPU-hours."]}}